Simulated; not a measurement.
{"formula": "CsSbF6", "space_group": "R-3", "property": "lattice thermal conductivity", "of": {"temperature_K": 600}, "method": {"name": "the phonons' Boltzmann equation with three-phonon, four-phonon and isotope scattering, and wave-like tunnelling between branches, on forces from r²SCAN", "program": "The DFT code, phono3py 4.13 and FourPhonon 1.3, with our own scripts for the force constants", "known_error": "In our tests near 300 K, some in PBEsol, crystals that were too anharmonic for this method or had imaginary modes came out at 0.3 to 4 times the measured value."}, "notes": ["Wavevectors q are in the reciprocal axes of the conventional cell.", "The values leave out spin–orbit coupling.", "The remaining notes are on the crystal's structure and ground state.", "The gap of a halide in r²SCAN is typically 25 to 35% too narrow, by our tests."], "caution": "Some of these results are doubtful; see the notes after them.", "values": {"conductivity_W_per_m_K": null}, "structure": {"cell": {"a": 7.867, "c": 8.088}, "sites": [["Cs", "3a", 0, 0, 0], ["Sb", "3b", 0, 0, 0.5], ["F", "18f", 0.051, 0.2156, 0.6376]], "relaxed_in": "r²SCAN", "starting_structure": "a measured one from the Crystallography Open Database"}, "ground_state": {"method": "r²SCAN", "program": "dft", "energy_above_hull_meV_per_atom": 0, "magnetic_order": "none"}, "notes_on_the_results": {"notes": ["The conductivity isn't settled, since at 600 K the calculated widths of its phonons are on average 42.3% of their frequencies, counting none as over 100%, and we trust this perturbation theory only up to 8%. Without four-phonon scattering, whose calculated rates are unsure once they are so high, the mean width would be 4.0%. The fitted force constants give no imaginary phonon.", "The solution itself came to 0.68 W/(m K), as a mean over directions. That and the figures below may be far off, and count as no values. In our tests, crystals that were too anharmonic mostly came out at 0.4 to 0.9 times their measured conductivities, but CuI at 4 times. The force constants were fitted to the forces in 170 randomly displaced supercells, with Born charges found by perturbation theory with r²SCAN.", "By direction, the solution came to 0.64 W/(m K) in the plane of a and b, and 0.74 along c.", "The heat capacity is 2.17 MJ/(m³ K). In displacements as large as classical thermal motion's, the cubic forces are 26% of the harmonic ones. The strongest bonds set that figure, which says little of a loosely held atom. Over all the modes, most of which carry little heat, the phonons' widths are on average 42.3% of their frequencies, and would be 4.0% without four-phonon scattering. Four-phonon collisions make 59% of the scattering of those that carry the heat.", "Half of the heat is carried by phonons below 28 cm⁻¹, and nine tenths below 269, in a spectrum that reaches 673 and whose widest gap runs from 309 to 556. Half is carried by free paths of over 1.2 nm, in modes that hold 1.7% of the heat capacity. Half is carried by phonons that are faster than 1.7 km/s, and half by those that live longer than 0.67 ps. These medians follow whichever modes still carry the heat, so more scattering can raise them.", "By frequency, in steps of 50 cm⁻¹ from zero, the shares of the heat are 83, 5, 0, 0, 0 and 9%, with 2% above 300. By branch, counted from the lowest at each wavevector, the first 6 carry 40, 22, 22, 2, 1 and 1%, and the other 18 together 12%.", "These are the 8 modes with the largest shares of the heat on this mesh of 1,701 wavevectors, each with its number of equivalent wavevectors, its frequency, speed and lifetime, and their joint share: branch 3 at q = (1/9, 0, 0), ×6, 15 cm⁻¹, 2.6 km/s, 2.8 ps, 3.0%; branch 2 at q = (1/9, 0, 0), ×6, 9 cm⁻¹, 1.6 km/s, 6.0 ps, 2.5%; branch 1 at q = (0, 1/9, 1/7), ×6, 10 cm⁻¹, 1.6 km/s, 4.5 ps, 1.6%; branch 3 at q = (1/9, 0, 1/7), ×6, 17 cm⁻¹, 2.2 km/s, 2.0 ps, 1.4%; branch 3 at q = (0, 1/9, 1/7), ×6, 18 cm⁻¹, 2.2 km/s, 1.8 ps, 1.2%; branch 1 at q = (1/9, 0, 0), ×6, 4 cm⁻¹, 0.73 km/s, 15 ps, 1.2%; branch 1 at q = (1/9, 0, 1/7), ×6, 10 cm⁻¹, 1.6 km/s, 2.8 ps, 1.0%; branch 3 at q = (1/9, 1/9, 0), ×6, 25 cm⁻¹, 2.5 km/s, 1.3 ps, 1.0%. The modes nearest Γ also stand for the longer waves that the mesh misses, so their shares, and those of the lowest frequencies, depend on the mesh. The four-phonon rates are sampled at random, so the lifetime and share of a mode that is scattered mostly that way can be far off.", "It would be 79% higher without four-phonon scattering, the same with one isotope of each element, and the same by relaxation times. Tunnelling between modes gives 84% of it, or 0.57 W/(m K), which is left out of the shares of the heat above. In grains of 100 nm, whose walls scatter every phonon, it is 0.67 W/(m K), or 99% as much. That includes 0.57 W/(m K) of tunnelling, which was calculated again with the walls' scattering added to the modes' widths. Of the heat in those grains, tunnelling aside, half is carried below 28 cm⁻¹ and nine tenths below 270, and the lowest three branches carry 83%. With tunnelling, the conductivity within such a grain is 0.64 W/(m K) along a, 0.64 along b and 0.74 along c. Tunnelling isn't calculated again for the mean values without four-phonon scattering and with one isotope of each element, but is held at 0.57 W/(m K).", "By the fitted force constants, the lowest optical mode at Γ is 68 cm⁻¹, moving the atoms mostly perpendicular to c, with 64% of its kinetic energy on Cs, 19% on F and 17% on Sb; and the lowest mode of the waves that double the cell, at q = (0, 1/2, 1), is 21 cm⁻¹, moving the atoms mostly along c, with 37% of its kinetic energy on Cs, 33% on Sb and 30% on F. Under 40 cm⁻¹ the fit can be off by tens of cm⁻¹, and can hide a weak instability. A mode can be low because its atoms are heavy, so these shares needn't show which atom is held most loosely.", "At 600 K its phonons are strongly damped. Heat then also shifts their frequencies, which is left out, and can change the value by a third or more.", "A separate calculation of its harmonic spectrum, by frozen waves, found no imaginary mode at its own wavevectors."]}, "run_times": {"this_property": ["Drawing of randomly displaced supercells: 1 s on 4 vCPUs (AMD EPYC).", "r²SCAN single point, 172 runs: from 7 s (24 atoms, 6 k-points) to 30 s (40 atoms, 9 k-points) on 4 vCPUs (AMD EPYC), summing to 47 min.", "r²SCAN single point, 2 runs (40 atoms, 12 k-points): 9 s each on 16 vCPUs (AMD EPYC).", "r²SCAN DFPT permittivity and Born charges with their ground state (8 atoms, 81 k-points, further k-points of its own for the field's response): 5 s on 16 vCPUs (AMD EPYC).", "phono3py and FourPhonon, phonon Boltzmann transport with three-phonon scattering and randomly sampled four-phonon processes, after a fit of force constants to given forces (8 atoms, 1,701 three-phonon q-points): 4.4 min on 16 vCPUs (Intel Xeon).", "Together these used 4.4 vCPU-hours."]}}